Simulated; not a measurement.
{"formula": "Rb2BeHfSe4", "space_group": "Fddd", "property": "spin–orbit splittings at the band edges", "method": {"name": "r²SCAN with spin–orbit coupling", "program": "dft", "known_error": "In our tests on 11 semiconductors with no atom heavier than tellurium, r²SCAN's split-off energies were typically 5% under the measured ones (in Carrier and Wei, arXiv:cond-mat/0403409), while its gaps are usually too narrow, and its spin splittings have had only one test against measurement (Sakano et al., arXiv:1205.3005)."}, "notes": ["The bands, and so the gap, were made self-consistent with spin–orbit coupling, with no atom moved.", "The crystal has an inversion, which with time reversal keeps every level twofold, so no band's spins are split.", "Coordinates of k are in the reciprocal axes of the conventional cell.", "The remaining notes are on the crystal's structure and ground state.", "The gap in r²SCAN+rVV10 is typically 20 to 30% too narrow, by our tests."], "values": {"r²SCAN_gap_without_the_coupling_eV": 2.82, "r²SCAN_gap_with_the_coupling_eV": 2.8, "valence_top_at": "Γ", "conduction_bottom_at": "near k = (0.06, 0.99, 0.99)", "valence_spin_splitting_meV": 0, "valence_spin_splitting_coefficient_α_eV_Å": 0, "conduction_spin_splitting_meV": 0, "conduction_spin_splitting_coefficient_α_eV_Å": 0}, "structure": {"origin_choice": 2, "cell": {"a": 5.822, "b": 13.837, "c": 24.781}, "sites": [["Rb", "16g", 0.125, 0.125, 0.447], ["Be", "8a", 0.125, 0.125, 0.125], ["Hf", "8b", 0.125, 0.125, 0.625], ["Se", "32h", 0.1005, 0.2775, 0.3214]], "relaxed_in": "r²SCAN+rVV10", "starting_structure": "a calculated one from the Alexandria database"}, "ground_state": {"method": "r²SCAN+rVV10", "program": "dft", "energy_above_hull_meV_per_atom": 64, "magnetic_order": "none"}, "notes_on_the_results": {"notes": ["Without the coupling, neither edge is a threefold level that lies clear of the other bands, so no split-off energy is given."]}, "run_times": {"this_property": ["r²SCAN single point, 2 runs (16 atoms): 14 s (20 k-points) and 33 s (80 k-points) on 4 vCPUs (Intel Xeon).", "r²SCAN single point with band energies (16 atoms, 20 k-points, bands at 45 k-points): 22 s on 16 vCPUs (Intel Xeon).", "r²SCAN single point with band energies, 2 runs (16 atoms, 20 k-points): 31 s (bands at 8 k-points) and 33 s (bands at 15 k-points) on 4 vCPUs (Intel Xeon).", "r²SCAN+SOC single point with band energies (16 atoms, 20 k-points, with a search for the band edges over many further k-points): 57 s on 16 vCPUs (Intel Xeon).", "Together these used 28 vCPU-minutes."]}}